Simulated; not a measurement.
{"step": "a step that breaks Ga7–O181 and H261–H262 and forms Ga7–O224, In27–H261, Zn43–O181 and O181–H262, which the search gave in place of Ga–O + H₂ → Ga–H + H–O", "site": "one of the stack's own Ga–O bonds", "place": "1.4 Å into the amorphous InGaZnO₄ from interface 2, amorphous InGaZnO₄ over amorphous HfO₂", "stack": "amorphous HfO₂ on amorphous InGaZnO₄", "model": "The clean cell has 260 atoms and is 11.0 × 11.0 Å in the plane. It repeats 14 Å of amorphous InGaZnO₄ and 12 Å of amorphous HfO₂, with no vacuum. The periodic stack has 14 Å of amorphous InGaZnO₄ and 12 Å of amorphous HfO₂, with two abrupt interfaces and no hydrogen. Both glasses were melted and quenched together, with walls to keep their cations from mixing, on the learned potential NEP89, and then annealed on the learned potential PET-MAD, while a restraint kept the layers from polarising along the normal. This one was chosen from 8 that r²SCAN relaxed, by their energies, gaps, built-in fields and odd coordinations. r²SCAN aged it by keeping whichever of 280 local disturbances lowered it, and relaxed its atoms and its period at a fixed area. It is one model of many possible local structures.", "method": "Plane-wave PAW DFT in our DFT code, with waves that fade out about a cutoff of 510 eV and end at 561, the one k-point (¼, ¼, ¼) and 0.01 eV of Gaussian smearing. A model of springs sketched routes for this step, with its possible partners and the sides from which they meet. A learned potential followed those, and proposed 2 routes. The meta-GGA r²SCAN took a single point at each one's top, and relaxed the ends of the lowest 1, with all atoms free in a fixed lattice. It ran a climbing-image nudged elastic band of five inner images on 1 of them. The screened hybrid HSE06 then relaxed that route's ends and band again. The values in the double range-separated hybrid HISS are single points on HSE06's structures. The values in r²SCAN+rVV10 and the GGA RPBE are single points on r²SCAN's structures. The periodic images of each stage's fitted dipole are removed by this study's own model of layered dielectrics. Every functional's start, top and end were solved with a search for lower electronic states. This is one step at one site of one model, and another mechanism can be lower. The energies have no vibrations, tunnelling or temperature.", "known_errors": "Against 10 measured activation energies of H₂'s reaction with dangling bonds and of the H's loss, with zero-point terms, HSE06 was 0.35 eV off on average (16% of their size). That missed our marks, but beat predicting no change between like cases. The others' mean misses were: HISS 0.36 eV (17%), r²SCAN 0.39 eV (18%). At the Si and Ge of a channel, its barriers counted from H₂ in the gas were on average 0.33 eV too low (21%), and its energies to free an H atom 0.48 eV too high (18%). Some of the measured barriers count from H₂ dissolved in the oxide, which could move that first error by 0.1 eV (6%) either way. Those are all in Si, SiGe, SiC or SiO₂, and no other material's, passivant's or step's energy was checked. In 162 cases drawn at random, a wider search from another seed found a top over 0.1 eV lower in r²SCAN for 11, by up to 1.05 eV (65% of its barrier). In 124 cases, VASP's r²SCAN barrier on the same structures differed by 0.01 eV on average (0.9%).", "notes": ["The path was begun for the named step, so a more direct one between these ends can be much lower.", "In HSE06 and r²SCAN no part of the molecule ends on the bond's own Ga7."], "conventions": "The reaction energy is the end's less the start's. Each is this route's own local minimum, with the reactants or the products side by side, and their lowest form can lie well under it. Atoms keep their numbers in the clean stack, but for added ones and the site's own H, which follow those, and z runs across the layers. Each near atom is given in one periodic image, so a bond may cross the cell's edge. An IAO charge is an atom's charge in our DFT code's intrinsic atomic orbitals.", "bonds_in_HSE06": {"broken": ["Ga7–O181", "H261–H262"], "formed": ["Ga7–O224", "In27–H261", "Zn43–O181", "O181–H262"]}, "barrier_eV": {"HSE06": 0.9, "HISS": 1.03, "r²SCAN": 0.87, "r²SCAN+rVV10": 0.86, "RPBE": 0.79}, "reverse_barrier_eV": {"HSE06": 1.08, "HISS": 1.21, "r²SCAN": 0.98, "r²SCAN+rVV10": 0.98, "RPBE": 0.91}, "reaction_energy_eV": {"HSE06": -0.18, "HISS": -0.18, "r²SCAN": -0.11, "r²SCAN+rVV10": -0.12, "RPBE": -0.12}, "eV over the neutral site alone and H₂ in the gas": {"start": {"HSE06": 1.5, "HISS": 1.39, "r²SCAN": 1.46, "r²SCAN+rVV10": 1.35, "RPBE": 2.05}, "top": {"HSE06": 2.39, "HISS": 2.42, "r²SCAN": 2.33, "r²SCAN+rVV10": 2.2, "RPBE": 2.84}, "end": {"HSE06": 1.31, "HISS": 1.21, "r²SCAN": 1.34, "r²SCAN+rVV10": 1.23, "RPBE": 1.93}}, "agreement_of_the_functionals": {"spread_of_the_barrier": "0.24 eV, or 27% of HSE06's barrier", "all_give_the_reaction_energy_one_sign": true}, "paths": {"HSE06": {"distance_along_it_angstrom": [0.0, 1.1, 2.36, 3.46, 4.39, 5.41, 6.43], "uncorrected_energy_eV": [0.0, 0.32, 0.64, 0.89, 0.26, -0.01, -0.19], "lengths_angstrom": {"Ga7–O181": [1.96, 2.43, 2.92, 3.1, 3.25, 3.12, 3.05], "Ga7–O224": [3.01, 2.47, 2.13, 2.08, 2.02, 2.01, 1.98], "Ga7–H261": [3.48, 3.56, 3.29, 2.79, 2.99, 3.18, 3.48], "In27–H261": [2.18, 2.22, 2.21, 2.12, 1.81, 1.76, 1.77], "Zn43–O181": [2.55, 2.58, 2.57, 2.66, 2.64, 2.22, 2.22], "O181–H262": [2.55, 2.47, 1.98, 1.31, 0.96, 0.97, 0.97], "H261–H262": [0.77, 0.77, 0.76, 0.89, 1.69, 2.09, 2.35]}}, "r²SCAN": {"distance_along_it_angstrom": [0.0, 1.12, 2.25, 3.47, 4.48, 5.42, 6.38], "uncorrected_energy_eV": [0.0, 0.33, 0.63, 0.87, 0.29, 0.05, -0.12], "lengths_angstrom": {"Ga7–O181": [1.97, 2.35, 2.88, 3.1, 3.25, 3.12, 3.05], "Ga7–O224": [2.99, 2.52, 2.15, 2.08, 2.02, 2.0, 1.98], "Ga7–H261": [3.49, 3.51, 3.35, 2.79, 3.03, 3.25, 3.47], "In27–H261": [2.17, 2.2, 2.18, 2.12, 1.8, 1.77, 1.77], "Zn43–O181": [2.59, 2.57, 2.57, 2.67, 2.66, 2.26, 2.23], "O181–H262": [2.56, 2.46, 2.1, 1.31, 0.97, 0.97, 0.97], "H261–H262": [0.77, 0.77, 0.75, 0.89, 1.78, 2.14, 2.35]}}}, "hydrogen's_vibrations_in_r²SCAN": {"moving_atoms_with_all_others_held": ["H261", "H262"], "harmonic_modes_per_cm": {"start": [418, 600, 836, 933, 1263, 3830], "top": ["534i", 812, 1028, 1413, 1630, 2337], "end": [726, 810, 862, 973, 1950, 3400], "H₂ in the gas": [4437]}, "zero_point_energy_to_add_eV": {"barrier": {"H": -0.041, "D": -0.029}, "top_over_H₂_in_the_gas": {"H": 0.17, "D": 0.12}, "reverse_barrier": {"H": -0.093, "D": -0.066}, "reaction_energy": {"H": 0.052, "D": 0.037}}}, "rates": {"about": "Estimates as (kT/h) exp(−barrier/kT), with any zero-point term above, and with no entropy or tunnelling. They are for atoms that already lie as at that end, so the supply of a reactant isn't in them. A barrier under 0.15 eV has none, nor has a path with no top between its ends, or an end that is held or that lies over a dip. The isotope ratio is from the harmonic partition functions of the modes above. An error of 0.1 eV is a factor of 18 at 125 °C, and of 6 at 400 °C.", "forward at 125 °C": {"log10_per_second": {"HSE06": 2.0, "HISS": 0.4, "r²SCAN": 2.4, "r²SCAN+rVV10": 2.6, "RPBE": 3.4}, "spread_in_decades": 3.0, "rate_over_that_with_D_for_every_moving_H": 1.9}, "forward at 400 °C": {"log10_per_second": {"HSE06": 6.7, "HISS": 5.7, "r²SCAN": 6.9, "r²SCAN+rVV10": 7.0, "RPBE": 7.5}, "spread_in_decades": 1.8, "rate_over_that_with_D_for_every_moving_H": 1.8}, "reverse at 125 °C": {"log10_per_second": {"HSE06": 0.4, "HISS": -1.2, "r²SCAN": 1.7, "r²SCAN+rVV10": 1.7, "RPBE": 2.6}, "spread_in_decades": 3.8, "rate_over_that_with_D_for_every_moving_H": 2.6}, "reverse at 400 °C": {"log10_per_second": {"HSE06": 5.8, "HISS": 4.8, "r²SCAN": 6.5, "r²SCAN+rVV10": 6.5, "RPBE": 7.0}, "spread_in_decades": 2.2, "rate_over_that_with_D_for_every_moving_H": 2.0}}, "electrons_in_HSE06": {"gap of amorphous InGaZnO₄, eV": 2.62, "start": {"iao_charges": {"H261": 0.05, "H262": 0.06, "Ga7": 1.05, "O181": -0.85}}, "top": {"iao_charges": {"H261": -0.14, "H262": 0.2, "Ga7": 1.05, "O181": -0.84}, "localised orbitals over the valence edge of amorphous InGaZnO₄": [{"eV": 0.38, "spin": "both", "filling": 1.0, "largest_shares": {"O230": 0.12, "O181": 0.11, "O74": 0.1, "H261": 0.08}}]}, "end": {"iao_charges": {"H261": -0.24, "H262": 0.35, "Ga7": 1.04, "O181": -0.8}, "localised orbitals over the valence edge of amorphous InGaZnO₄": [{"eV": 0.36, "spin": "both", "filling": 1.0, "largest_shares": {"H261": 0.19, "O207": 0.09, "O81": 0.08, "O183": 0.06}}]}}, "ends_in_HSE06": {"start": [{"atom": "H261", "bonds_angstrom": {"H262": 0.775, "Hf150": 2.218}, "bond_angles_degrees": [82.4]}, {"atom": "H262", "bonds_angstrom": {"H261": 0.775}}, {"atom": "Ga7", "bonds_angstrom": {"O74": 1.859, "O225": 1.873, "O133": 1.902, "O181": 1.963, "O107": 1.976}}, {"atom": "O181", "bonds_angstrom": {"Ga7": 1.963, "In27": 2.101, "In36": 2.14}, "bond_angles_degrees": [105.8, 116.5, 131.6]}], "end": [{"atom": "H261", "bonds_angstrom": {"In27": 1.767, "Hf150": 1.963}, "bond_angles_degrees": [148.8]}, {"atom": "H262", "bonds_angstrom": {"O181": 0.969}}, {"atom": "Ga7", "bonds_angstrom": {"O74": 1.84, "O225": 1.887, "O133": 1.9, "O224": 1.977, "O107": 2.021}}, {"atom": "O181", "bonds_angstrom": {"H262": 0.969, "In36": 2.121, "In27": 2.155, "Zn43": 2.224}, "bond_angles_degrees": [87.5, 88.9, 104.2, 110.5, 114.1, 140.3]}]}, "near_atoms_in_HSE06_angstrom": {"start": {"H262": [1.12, -0.64, -0.63], "H261": [1.04, -1.39, -0.81], "O181": [-0.55, 0.33, 1.04], "In27": [0.5, -1.47, 1.3], "O225": [-1.54, 0.77, -1.44], "Hf150": [-0.16, -0.55, -2.47], "O74": [0.96, 1.16, -1.44], "Ga7": [-0.4, 1.74, -0.32], "Zn43": [1.64, 1.29, 1.92], "O81": [2.31, -0.38, 1.35], "In39": [-2.8, -0.41, -0.18], "O61": [-1.6, -1.73, -1.49], "O133": [0.58, 2.8, 0.92], "O207": [0.7, -2.74, -2.07], "In36": [-1.25, 1.3, 2.82], "O75": [-0.48, -3.24, 0.81], "O108": [1.9, -0.56, -3.1], "O102": [-3.11, 1.11, 1.63], "O107": [-1.88, 3.03, -0.08], "O240": [-0.16, -1.96, 3.21], "O69": [0.66, 1.48, 3.6], "Zn46": [3.81, -0.57, 0.0], "O224": [-1.17, 3.32, -2.76], "Ga10": [-0.66, 4.15, 1.41], "Hf149": [2.7, -2.48, -2.62], "O238": [3.22, -2.36, -0.53]}, "top, those over 0.1 Å from the start": {"H262": [0.0, 0.0, 0.0], "H261": [0.66, -0.24, -0.56], "O181": [-0.7, -0.06, 1.1], "In27": [0.62, -1.75, 0.94], "Hf150": [-0.09, -0.45, -2.39], "O74": [0.88, 1.45, -1.81], "Ga7": [-0.48, 2.28, -0.91], "Zn43": [1.56, 1.17, 1.76], "O81": [2.31, -0.5, 1.2], "In39": [-2.65, -0.47, -0.06], "O133": [0.44, 2.72, 0.72], "O207": [1.11, -2.46, -1.29], "In36": [-1.26, 1.19, 2.71], "O75": [-0.58, -3.42, 0.85], "O108": [1.96, -0.51, -3.03], "O107": [-2.1, 3.09, -0.19], "O240": [-0.09, -2.12, 3.12], "O69": [0.64, 1.46, 3.44], "O224": [-1.11, 3.36, -2.57], "Hf149": [2.81, -2.4, -2.51], "O238": [3.89, -2.53, -0.53]}, "end, those over 0.1 Å from the start": {"H262": [-0.72, 0.5, 0.46], "H261": [0.77, -0.97, -0.62], "O181": [-0.42, 0.25, 1.35], "In27": [0.67, -1.58, 1.04], "O225": [-1.44, 0.77, -1.17], "Hf150": [-0.13, -0.57, -2.31], "O74": [0.97, 1.24, -1.61], "Ga7": [-0.36, 2.3, -0.91], "Zn43": [1.5, 1.27, 1.82], "O81": [2.41, -0.36, 1.38], "In39": [-2.94, -0.41, -0.2], "O61": [-1.72, -1.69, -1.51], "O133": [0.48, 2.85, 0.7], "O207": [0.57, -2.82, -2.16], "In36": [-1.3, 1.38, 2.91], "O107": [-2.03, 3.12, -0.11], "O240": [-0.11, -2.02, 3.11], "O69": [0.64, 1.62, 3.54], "O224": [-1.06, 3.24, -2.5]}}, "run_times": ["r²SCAN relaxation in our DFT code (260 atoms): 120 s on 16 vCPUs (AMD EPYC).", "r²SCAN single point with a search for lower states in our DFT code, 4 runs (260 to 262 atoms): 162 to 597 s each on 32 vCPUs (AMD EPYC, Intel Xeon).", "sketches of the reaction's routes from a model of springs: 3 s on 2 vCPUs (AMD EPYC).", "searches for saddles and their ends with a learned potential, and not DFT (262 atoms): 49 s on one shared H100.", "r²SCAN single point in our DFT code, 2 runs (262 atoms): 97 to 134 s each on 16 vCPUs (Intel Xeon).", "r²SCAN relaxation of a reaction's end in our DFT code, 2 runs (262 atoms): 206 to 228 s each on 16 vCPUs (AMD EPYC).", "r²SCAN elastic band in our DFT code (262 atoms): 2,562 s on 32 vCPUs (Intel Xeon).", "HSE06 relaxation in our DFT code (260 atoms): 395 s on 32 vCPUs (AMD EPYC).", "HSE06 single point with a search for lower states in our DFT code (260 atoms): 70 s on one H100.", "HSE06 relaxation of a reaction's end in our DFT code, 2 runs (262 atoms): 20 to 24 s each on one H200.", "HSE06 elastic band in our DFT code (262 atoms): 175 s on one H200.", "HSE06 single point with a search for lower states in our DFT code, 3 runs (262 atoms): 61 to 69 s each on one H200.", "HISS single point with a search for lower states in our DFT code, 4 runs (260 to 262 atoms): 78 to 98 s each on one H200.", "RPBE single point with a search for lower states in our DFT code, 4 runs (260 to 262 atoms): 96 to 133 s each on 32 vCPUs (AMD EPYC, Intel Xeon).", "r²SCAN+rVV10 single point with a search for lower states in our DFT code, 4 runs (260 to 262 atoms): 98 to 312 s each on 32 vCPUs (AMD EPYC, Intel Xeon).", "r²SCAN displacements of hydrogen in our DFT code, 3 runs (262 atoms): 445 to 678 s each on 16 vCPUs (AMD EPYC, Intel Xeon)."]}